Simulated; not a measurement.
{"formula": "Na2MnGaF7", "space_group": "P3_121", "property": "effective masses", "method": {"name": "r²SCAN+U without spin–orbit coupling or phonons, as the bare bands' conductivity masses, averaged over each edge's carriers at 300 K", "program": "The DFT code and BoltzTraP2 26.3.1"}, "notes": ["A carrier's mass is the harmonic mean over directions.", "The distance to the next band is the least at one k-point, among the states within 0.1 eV of the edge.", "The masses are averaged over magnetic domains.", "The moments are held in their order, which a real crystal may have lost at 300 K. Another order, even of nearly the same energy, can halve or double a heavy mass.", "Values are capped at 50 mₑ. A heavier mass is only rough, and the interpolation's noise can make it far too light.", "These masses can depend strongly on the U, and with the same U two codes differed by a quarter in one of our tests. Real carriers in such a crystal may hop as small polarons, which are left out.", "The remaining notes are on the crystal's structure and ground state.", "In our tests on five chlorides and bromides, the gap in r²SCAN with a U was up to 1.5 eV too narrow. We have tested no fluoride, whose gap may be several eV too narrow.", "r²SCAN+U can choose the wrong magnetic order, or give one to a crystal that really has none."], "caution": "Some of these results are doubtful; see the notes after them.", "values": {"electron_mass_mₑ": 0.56, "electron_density_of_states_mass_mₑ": 0.55, "effective_density_of_conduction_states_at_300_K_per_cm3": 1e+19, "conduction_bottom_at": "Γ", "distance_to_the_next_conduction_band_of_its_spin_eV": 0.3, "hole_mass_mₑ": "over 50", "hole_masses_by_direction_mₑ": {"in the ab plane": "over 50", "along c": "over 50"}, "hole_density_of_states_mass_mₑ": 19, "effective_density_of_valence_states_at_300_K_per_cm3": 2.1e+21, "valence_top_at": "L", "distance_to_the_next_valence_band_of_its_spin_eV": 0.01}, "structure": {"cell": {"a": 7.363, "c": 18.105}, "sites": [["Na", "3a", 0.1616, 0, "1/3"], ["Na", "3b", 0.137, 0, "5/6"], ["Na", "6c", 0.1026, 0.4943, 0.8354], ["Mn", "6c", 0.166, 0.5066, 0.3262], ["Ga", "3a", 0.6687, 0, "1/3"], ["Ga", "3b", 0.6849, 0, "5/6"], ["F", "6c", 0.0422, 0.6183, 0.9536], ["F", "6c", 0.0501, 0.2354, 0.0303], ["F", "6c", 0.0556, 0.205, 0.5501], ["F", "6c", 0.087, 0.7106, 0.5661], ["F", "6c", 0.1498, 0.5692, 0.2145], ["F", "6c", 0.1872, 0.5738, 0.6934], ["F", "6c", 0.2015, 0.4199, 0.4319]], "relaxed_in": "r²SCAN+U (U = 1.7 eV on Mn)", "starting_structure": "a measured one from the Crystallography Open Database"}, "ground_state": {"method": "r²SCAN+U", "program": "dft", "energy_above_hull_meV_per_atom": 15, "magnetic_order": "antiferromagnetic"}, "notes_on_the_results": {"notes": ["Holes, whose edge lies at L: 180 mₑ in the ab plane and 100 along c, with a harmonic mean of 150. Their density-of-states mass, with all bands and valleys, is 19.3 mₑ. At the edge's own wavevector, the next band of its spin lies 0.03 eV lower. Among the states within 0.1 eV of the edge, that vertical distance falls to about 0.01 eV.", "The remaining notes are on the crystal's structure and ground state.", "In rougher runs, whose k-points may differ, another magnetic order lies only 1.6 meV per Mn above the one that is given, and has a gap in r²SCAN+U that is about 0.4 eV narrower."], "on_the_method": {"known_error": "We have no test on magnets or on bands as narrow as its holes', whose masses depend strongly on the functional and the U, and whose real carriers often hop as small polarons."}}, "run_times": {"this_property": ["r²SCAN+U single point with band energies, 8 runs (66 atoms, 50 k-points, spin-polarised): from 4.8 min to 17 min (both of those: bands at 160 k-points) on 16 vCPUs, summing to 82 min.", "BoltzTraP2, band interpolation and Boltzmann transport (66 atoms, 16 bands, 671 irreducible k-points): 27 s on 4 vCPUs (AMD EPYC).", "Together these used 22 vCPU-hours."]}}